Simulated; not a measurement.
{"material": "amorphous Sb₄₈Te₅₂", "family": "infrared chalcogenide glasses", "design": {"base": "Te", "second": "Sb", "second_percent": 48, "third": null, "third_percent": 0, "fourth": null, "fourth_percent": 0}, "nominal_atomic_percent": {"Sb": 48.0, "Te": 52.0}, "method": "One cell of this glass, which learned potentials quenched from the melt and DFT then relaxed. One cell's values scatter about the glass's. The melts were cooled under a load, which was chosen to bring six trial glasses near their measured densities. So fast a quench leaves more disorder than a real glass has, and the composition may really crystallise or unmix. VASP then calculated the cells in r²SCAN+rVV10 at one k-point, without spin. A cell counts as relaxed if no force is over 0.15 eV/Å. A learned potential proposes how the ions follow a strain or a field, and directions in which it slides are pinned. That can leave one cell's modulus a fifth too high. The moduli are Voigt's averages, an upper bound. Neighbours are counted within 0.4 Å of the sum of their covalent radii but not across four-membered rings, and their means are over the atoms. The mean bond length averages each kind of bond's median. The formation energy is from the elements' crystals and molecules, whose runs had their own cutoff and k-meshes, with no correction. The electrons' responses are plain r²SCAN's. The spectrum is of independent electrons on a finer mesh, with the empty bands raised by HSE06's shift. Tauc's line is fitted where α is 100,000 to 400,000 per cm. The index is at 1550 nm, from that spectrum alone. The index leaves out the defects' absorption, below the Tauc gap or under 0.25 eV in r²SCAN. A nearly gapless cell's index can be a fifth from the others'.", "check_against_measurements": {"summary": "Against measurements on chalcogenide films and glasses, this method's mean error, and its root-mean-square error in a change, were: density 3% low and 4% (32 cases, and 1 with no value); Young's modulus 14% low and 20% (32 cases); index 7% high and 11% (18 cases); dielectric constant κ 4% high and 24% (8 cases, and 2 with no value); Tauc gap 22% low and 29% (27 cases). Over amorphous materials of all sorts, they were 1% high and 2% for 50 bond lengths, and 1% high and 13% for 53 coordination numbers. Between like materials the Tauc gap did no better than predicting no change. There were too few cases to judge dielectric constant κ. No formation energy or thermal conductivity was compared.", "properties": {"density": {"bar": "met", "least_change_taken_as_resolved": "10%"}, "Young's modulus": {"bar": "missed, with an error in a change of 20%, against a bar of 13% and 44% for predicting no change", "least_change_taken_as_resolved": "22%"}, "refractive index": {"bar": "missed, with an error in a change of 11%, against a bar of 3.5% and 22% for predicting no change", "least_change_taken_as_resolved": "13%"}, "mean bond length": {"bar": "missed, with an error in a change of 2.7% among films, against a bar of 2% and 22% for predicting no change", "least_change_taken_as_resolved": "4%"}, "mean coordination number": {"bar": "missed, with an error in a change of 13% (15% among films), against a bar of 10% and 69% for predicting no change", "least_change_taken_as_resolved": "17%"}}, "failed": {"Tauc gap, between like materials": "an error in a change of 29%, against a bar of 9% and 24% for predicting no change"}}, "atoms_in_the_cell": {"Sb": 48, "Te": 52}, "density_g_per_cm3": 5.895, "youngs_modulus_gpa": 22.317, "mean_coordination": 2.86, "mean_bond_length_angstrom": 2.91, "formation_energy_ev_per_atom": 0.017, "bulk_modulus_gpa": 18.97, "shear_modulus_gpa": 8.558, "failures": [], "structure_from_the_learned_potential": {"cubic_cell_side_angstrom": 14.917, "positions_angstrom": {"Sb": [[2.578, 1.068, 14.807], [5.211, 10.944, 9.25], [5.087, 14.789, 11.738], [4.134, 0.401, 5.805], [7.905, 11.118, 0.745], [6.48, 6.708, 8.955], [10.585, 3.429, 11.817], [9.961, 5.979, 8.818], [10.529, 11.313, 1.948], [13.404, 4.403, 3.152], [4.956, 8.447, 10.778], [9.136, 8.548, 5.013], [9.787, 14.78, 8.282], [6.24, 2.37, 8.341], [2.68, 5.277, 7.786], [2.11, 7.525, 9.562], [5.852, 2.543, 2.998], [9.95, 3.458, 5.286], [1.986, 8.983, 14.717], [5.197, 7.131, 6.414], [5.121, 9.278, 3.176], [13.071, 13.235, 9.944], [13.905, 9.892, 11.048], [14.093, 8.959, 4.897], [14.628, 2.262, 6.07], [13.701, 1.918, 12.251], [11.428, 7.013, 12.394], [11.08, 13.778, 0.511], [1.528, 7.251, 2.092], [10.885, 2.371, 0.889], [10.88, 0.723, 4.653], [2.88, 12.17, 3.186], [4.281, 6.474, 2.475], [9.698, 10.592, 12.691], [7.214, 5.102, 2.707], [0.43, 12.909, 13.428], [4.938, 3.793, 13.545], [0.604, 4.163, 12.489], [12.687, 9.489, 0.444], [14.319, 8.333, 8.646], [13.11, 2.885, 9.452], [6.933, 12.5, 5.23], [3.703, 3.786, 1.249], [0.613, 13.867, 3.654], [1.286, 3.783, 4.142], [5.611, 7.416, 14.874], [8.721, 12.935, 11.319], [12.069, 11.39, 6.781]], "Te": [[0.984, 6.138, 5.625], [8.844, 5.69, 11.496], [3.932, 12.324, 5.879], [4.447, 10.227, 0.552], [10.869, 9.29, 10.467], [12.739, 5.677, 9.742], [0.787, 4.386, 0.38], [1.163, 14.658, 6.322], [0.995, 3.042, 8.666], [12.765, 7.657, 2.776], [9.753, 11.831, 4.618], [1.969, 9.392, 3.997], [0.362, 14.836, 10.714], [7.019, 9.425, 6.681], [3.015, 0.359, 2.821], [10.128, 4.651, 2.423], [12.557, 14.436, 7.355], [14.185, 7.963, 13.161], [7.169, 8.734, 12.477], [5.63, 0.994, 14.412], [7.488, 1.099, 10.576], [5.016, 4.482, 9.953], [2.679, 2.294, 12.038], [9.043, 12.084, 8.407], [4.55, 3.497, 5.311], [2.79, 12.269, 9.841], [3.982, 0.696, 8.641], [14.55, 0.276, 0.039], [6.384, 12.859, 2.462], [7.277, 0.373, 5.813], [11.527, 8.475, 6.779], [10.257, 7.968, 14.788], [14.799, 11.041, 7.813], [9.005, 2.12, 13.721], [3.27, 9.165, 7.559], [3.16, 13.352, 13.922], [9.631, 3.226, 8.301], [1.962, 10.388, 11.704], [11.06, 0.057, 10.922], [8.499, 13.7, 14.25], [7.974, 5.908, 5.614], [12.406, 4.77, 5.793], [13.259, 1.475, 3.321], [12.316, 4.48, 13.802], [7.663, 8.478, 2.226], [7.373, 5.086, 14.659], [0.439, 11.229, 0.944], [12.17, 11.928, 13.366], [13.332, 11.603, 4.194], [3.54, 6.553, 13.086], [9.161, 0.617, 2.417], [6.062, 12.068, 11.995]]}}, "structure_relaxed_by_dft": {"cubic_cell_side_angstrom": 15.205, "positions_angstrom": {"Sb": [[2.741, 0.972, 15.035], [5.187, 11.106, 9.406], [5.255, 14.95, 11.88], [4.229, 0.504, 5.883], [8.095, 11.379, 0.754], [6.551, 6.886, 9.161], [10.82, 3.447, 12.183], [10.291, 6.05, 9.082], [10.697, 11.412, 2.044], [13.481, 4.488, 3.329], [5.038, 8.611, 11.033], [9.278, 8.668, 5.188], [10.065, 15.082, 8.532], [6.389, 2.431, 8.564], [2.388, 5.475, 7.932], [2.043, 7.768, 9.757], [5.829, 2.734, 2.981], [9.942, 3.514, 5.392], [2.018, 9.182, 14.981], [5.392, 7.556, 6.607], [5.259, 9.495, 3.109], [13.386, 13.567, 10.071], [14.213, 10.135, 11.342], [14.451, 9.283, 4.968], [14.862, 2.286, 6.195], [14.066, 2.039, 12.676], [11.711, 7.116, 12.678], [11.332, 13.936, 0.711], [1.604, 7.432, 2.112], [10.961, 2.415, 0.989], [11.008, 0.81, 4.801], [2.919, 12.441, 3.157], [4.363, 6.73, 2.505], [9.926, 10.746, 12.971], [7.254, 5.353, 2.77], [0.48, 13.125, 13.725], [5.102, 3.793, 13.419], [0.79, 4.179, 12.997], [12.94, 9.584, 0.43], [14.559, 8.639, 8.878], [13.449, 2.972, 9.914], [6.882, 12.748, 5.144], [4.084, 4.135, 0.961], [0.781, 14.321, 3.555], [1.014, 4.179, 4.364], [5.747, 7.493, 15.064], [8.982, 13.101, 11.52], [12.194, 11.595, 6.701]], "Te": [[0.428, 6.328, 6.089], [9.136, 5.702, 11.726], [3.973, 12.573, 5.854], [4.562, 10.289, 0.463], [11.144, 9.403, 10.786], [13.073, 5.776, 9.991], [1.172, 4.123, 0.64], [1.183, 15.032, 6.299], [0.987, 3.107, 8.859], [13.198, 7.813, 2.899], [9.858, 11.996, 4.645], [2.024, 9.485, 4.03], [0.33, 15.171, 10.975], [7.245, 9.706, 6.924], [3.369, 0.147, 2.702], [10.107, 4.696, 2.535], [12.765, 14.663, 7.485], [14.448, 8.125, 13.395], [7.266, 8.847, 12.743], [5.8, 0.963, 14.432], [7.603, 1.146, 10.799], [5.06, 4.6, 9.978], [2.769, 2.318, 12.263], [9.31, 12.367, 8.632], [4.559, 3.49, 5.35], [2.871, 12.54, 10.114], [4.093, 0.757, 8.694], [15.057, 0.246, 0.079], [6.52, 13.138, 2.346], [7.213, 0.321, 5.706], [11.676, 8.67, 6.885], [10.56, 8.058, 15.112], [14.978, 11.273, 7.918], [9.117, 2.131, 14.066], [3.288, 9.442, 7.766], [3.248, 13.584, 14.108], [9.859, 3.347, 8.454], [1.958, 10.644, 11.97], [11.32, 0.09, 11.094], [8.873, 13.886, 14.528], [7.937, 6.087, 5.684], [12.426, 4.729, 5.936], [13.398, 1.487, 3.475], [12.59, 4.494, 14.147], [7.777, 8.609, 2.202], [7.413, 5.052, 15.006], [0.519, 11.377, 0.915], [12.387, 12.035, 13.765], [13.626, 11.907, 4.183], [3.679, 6.554, 13.268], [9.401, 0.48, 2.487], [6.326, 12.279, 12.227]]}}, "run_times": ["melt and quench on a learned NEP in LAMMPS, and an anneal on PET-MAD-S 1.6, 6 runs (100 atoms): 1,393 to 1,902 s each on 4 vCPUs (AMD EPYC).", "r²SCAN+rVV10 relaxation in VASP, 5 runs (100 atoms): 757 to 2,739 s each on 16 vCPUs (AMD EPYC).", "r²SCAN response to a field in VASP, 2 runs (100 atoms): 3,946 to 4,266 s each on 16 vCPUs (AMD EPYC).", "r²SCAN+rVV10 force constants in VASP, 2 runs (100 atoms): 602 to 1,017 s each on 16 vCPUs (AMD EPYC).", "r²SCAN+rVV10 elastic constants in VASP, 5 runs (100 atoms): 838 to 1,742 s each on 16 vCPUs (AMD EPYC, Intel Xeon).", "HSE06 levels in VASP, 3 runs (100 atoms): 186 to 257 s each on 16 vCPUs (AMD EPYC).", "r²SCAN optical spectrum in VASP, 3 runs (100 atoms): 931 to 998 s each on 16 vCPUs (AMD EPYC).", "r²SCAN response to a field in VASP, with no result: 12,854 s on 16 vCPUs (AMD EPYC)."]}